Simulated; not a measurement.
{"formula": "Na3Np2HfS6", "space_group": "C2/m", "property": "relaxed structure and formation energy", "method": {"name": "r²SCAN", "program": "dft", "known_error": "On compounds of Pa to Cm in our tests, with or without rVV10, it missed over 50 measured formation enthalpies by 0.07 to 0.08 eV per atom and 147 volumes by 2.2% on average."}, "notes": ["A learned potential took the relaxation's first steps, and DFT finished it. No distortion of lower symmetry was looked for, except any that an order of spins or orbitals brings, so the crystal may be unstable against one.", "The values with spin–orbit coupling rest on a further run, with no atom moved and the spins started along c. All the others leave it out. With Pa to Cm we haven't tested the coupling's effect on the formation energy against measurement, and it can differ much between functionals and between programs.", "The hull is built from a list of measured and predicted phases of these elements, in the same method. Most of those were relaxed by a learned potential and then loosely by DFT, which in a few left the potential's cell as it was.", "In our tests the cohesive energies of 22 transition metals missed by 0.4 eV per atom on average, and a compound carries its elements' errors in proportion.", "In our tests the cohesive energies of Th to Cm missed by up to 1 eV per atom.", "The states at the Fermi level are averaged over about 0.1 eV.", "A label such as Na1 counts that element's sites, in the structure's order.", "The formation energy is relative to bcc Na, α-Np, hcp Hf and orthorhombic S₈.", "Our list of phases has no other structure of this formula, so none was compared.", "A partly filled 5f shell has several states in r²SCAN, and a calculation can end in one that is up to 0.1 eV per atom above the lowest, with another gap and another ranking of the magnetic orders. In our tests, r²SCAN's volumes for metals with moments on uranium, plutonium or americium ran from 6% too small to 15% too large.", "The moments on neptunium are the spins alone, without the orbital moment, which opposes the spin and is usually as large or larger. The real moments on neptunium, and their order, may be quite different, and in many such metals they vanish.", "Neptunium has no stable isotope, so this crystal is radioactive.", "r²SCAN can give a metal moments that are too large, or that the real one lacks, and can choose the wrong order."], "values": {"formation_energy_eV_per_atom": -1.819, "energy_above_hull_meV_per_atom": 37, "cohesive_energy_eV_per_atom": 4.82, "band_gap_eV": 0.0, "states_at_fermi_level_per_eV_per_atom": 0.31, "unenhanced_sommerfeld_coefficient_mJ_per_K2_per_mol_of_atoms": 0.73, "density_g_per_cm3": 5.68, "volume_Å3_per_atom": 22.27, "magnetic_order": "antiferromagnetic", "kind_of_order_is_decided_in_this_method": true, "net_moment_μB_per_formula_unit": 0.0, "formation_energy_with_spin_orbit_eV_per_atom": -1.761, "band_gap_with_spin_orbit_eV": 0.0, "states_at_fermi_level_with_spin_orbit_per_eV_per_atom": 0.42, "dimensions_of_bonding": 3, "is_polar": false, "nearest_neighbours_Å": {"Hf–S": 2.6, "Np–S": 2.8, "Na–S": 2.83}, "neighbours": {"Na1": "6 S (4 at 2.83 and 2 at 3.03 Å) [NaS₆ octahedron, angles 81 to 99°]", "Na2": "6 S (2 at 2.84, 2 at 2.86 and 2 at 3.01 Å) [NaS₆ octahedron, angles 80 to 96°]", "Np": "6 S (2 at 2.80 and 4 at 2.81 Å) [NpS₆ octahedron, angles 83 to 94°]", "Hf": "6 S (2 at 2.60 and 4 at 2.61 Å) [HfS₆ octahedron]", "S1": "1 Hf at 2.60 Å, 2 Np at 2.80 Å and 3 Na (2 at 2.86 and 1 at 3.03 Å)", "S2": "1 Hf at 2.61 Å, 2 Np at 2.81 Å and 3 Na (1 at 2.83, 1 at 2.84 and 1 at 3.01 Å)"}, "shortest_distances_of_other_pairs_Å": {"Na–Na": 3.92, "Np–Np": 3.93, "Np–Hf": 3.93}, "lowest_mixture_of_other_formulas": [{"formula": "NaNpS2", "space_group": "R-3m", "share_of_atoms": 0.667, "formation_energy_eV_per_atom": -1.927, "structure_is_from": "OQMD"}, {"formula": "Na2HfS3", "space_group": "C2/m", "share_of_atoms": 0.25, "formation_energy_eV_per_atom": -1.72, "structure_is_by_analogy": true}, {"formula": "HfS", "space_group": "P-6m2", "share_of_atoms": 0.083, "formation_energy_eV_per_atom": -1.689, "structure_is_from": "the Materials Project"}], "energy_above_that_mixture_meV_per_atom": 37}, "structure": {"cell": {"a": 6.802, "b": 11.825, "c": 7.029, "beta": 109.03}, "sites": [["Na", "2a", 0, 0, 0], ["Na", "4g", 0, 0.332, 0], ["Np", "4h", 0, 0.167, 0.5], ["Hf", "2d", 0, 0.5, 0.5], ["S", "4i", 0.2654, 0, 0.7273], ["S", "8j", 0.232, 0.345, 0.7302]], "relaxed_in": "r²SCAN", "before_relaxation": {"source": "a calculated one from the Alexandria database", "space_group": "C2/m", "cell": {"a": 6.749, "b": 11.696, "c": 7.084, "beta": 108.6}, "sites": [["Na", "2a", 0, 0, 0], ["Na", "4g", 0, 0.3322, 0], ["Np", "4h", 0, 0.1667, 0.5], ["Hf", "2d", 0, 0.5, 0.5], ["S", "4i", 0.2596, 0, 0.724], ["S", "8j", 0.2332, 0.3423, 0.726]]}}, "notes_on_the_results": {"notes": ["Through its 6 S, each Na shares edges with 6 Na, 4 Np and 2 Hf, and corners with 4 Np and 2 Hf. Through its 6 S, Np shares edges with 6 Na, 3 Np and 3 Hf, and corners with 6 Na. Through its 6 S, Hf shares edges with 6 Na and 6 Np, and corners with 6 Na.", "Its Fermi level lies about 0.4 eV above a gap of about 0.7 eV, with 2 electrons between them for every 24 atoms. DFT can miss strong correlation in the 5f bands of neptunium, so the real states at the Fermi level may be quite different."]}, "run_times": {"relaxation_and_ground_state": ["The learned potential PET-OMat, first guess at the structure, which DFT may not use (12 atoms): 6 s on 4 vCPUs (AMD EPYC).", "r²SCAN single point (12 atoms, 36 k-points, spin-polarised): 5.2 min on 4 vCPUs (Intel Xeon).", "r²SCAN single point, 21 runs (spin-polarised): from 47 s (24 atoms, 75 k-points, light settings) to 23 min (24 atoms, 180 k-points) on 16 vCPUs (Intel Xeon), summing to 65 min.", "r²SCAN relaxation (12 atoms, 160 k-points, spin-polarised, 6 steps): 5.4 min on 16 vCPUs (Intel Xeon).", "r²SCAN relaxation (24 atoms, 75 k-points, spin-polarised, 6 steps): 17 min on 32 vCPUs (Intel Xeon).", "r²SCAN relaxation, with its SCF unconverged (24 atoms, 75 k-points, spin-polarised): 3.6 min on 16 vCPUs (Intel Xeon).", "r²SCAN single point with band energies (24 atoms, 180 k-points, bands at 132 k-points, spin-polarised): 17 min on 16 vCPUs (Intel Xeon).", "r²SCAN single point with density of states (24 atoms, 45 k-points, 360-point k-mesh for the density of states, spin-polarised): 6.8 min on 16 vCPUs (Intel Xeon).", "r²SCAN+SOC single point with density of states (24 atoms, 45 k-points, 360-point k-mesh for the density of states): 46 min on 16 vCPUs (Intel Xeon).", "Together these used 48 vCPU-hours."]}}